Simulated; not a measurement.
{"formula": "RbK3(O2)4", "space_group": "I4/mmm", "property": "band gap", "method": {"name": "HSE06, without phonons or spin–orbit coupling", "program": "dft", "known_error": "We have no test on such magnets, and in our tests on 44 magnetic insulators of 3d metals HSE06 missed the measured gap by 0.7 eV on average."}, "notes": ["Whether the gap is direct is judged in the zone of the magnetic cell, which is twice as large as the crystal's primitive cell and folds its bands.", "The remaining notes are on the crystal's structure and ground state.", "r²SCAN can choose the wrong magnetic order, or give one to a crystal that really has none."], "caution": "The crystal's structure or ground state is in some doubt; see the notes after the results.", "values": {"band_gap_eV": 2.14, "gap_type": "indirect, but nearly direct", "least_direct_gap_eV": 2.16, "sizes_of_the_largest_moments_within_atomic_spheres_μB": {"O": 0.32}}, "structure": {"cell": {"a": 7.268, "c": 8.672}, "sites": [["Rb", "2a", 0, 0, 0], ["K", "2b", 0, 0, 0.5], ["K", "4d", 0, 0.5, 0.25], ["O", "16m", 0.2444, 0.2444, 0.3268]], "relaxed_in": "r²SCAN", "starting_structure": "a calculated one from the Alexandria database"}, "ground_state": {"method": "r²SCAN", "program": "dft", "energy_above_hull_meV_per_atom": 32, "band_gap_eV": 0.4, "magnetic_order": "antiferromagnetic", "kind_of_order_is_decided_in_this_method": false}, "notes_on_the_results": {"notes": ["The remaining notes are on the crystal's structure and ground state.", "The magnetic order is undecided, since the lowest states are too close to rank with confidence.", "The gap depends on the order: in r²SCAN and on the same k-points, another state, with a net moment of 2.0 μB per formula unit, has a gap that is 0.11 eV narrower."]}, "run_times": {"this_property": ["HSE06 single point with band energies (24 atoms, 3×3×3 k-mesh, bands at 5 k-points, spin-polarised): 58 s on 16 vCPUs (Intel Xeon)."]}}